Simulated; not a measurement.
{"material": "amorphous SiO₂/largely crystalline HfO₂ with an oxide layer of 50% Ba and 50% Bi", "family": "dipole layers between amorphous silica and largely crystalline hafnia", "design": {"dopant": "Ba", "codopant": "Bi", "share": 50}, "added_cations_1e14_per_cm2": {"Ba": 3.63, "Bi": 3.63}, "method": "Learned potentials made this structure. NEP89 quenched the two films, and PET-MAD relaxed them, and then, with every mass set to 25 u, melted the middle of the stack at 5000 K, held it at 3200 K for 4.5 ps, cooled it to 1400 K in 9 ps and then to 100 K, and relaxed it. r²SCAN at 500 eV (PAW, Γ point, dipole correction) then relaxed it for up to 12 steps, towards 0.12 eV/Å. Atoms tagged 0 stayed where the potentials put them, and those tagged 2 moved as one body. The undoped stacks' and crystalline oxides' values were calculated beforehand in the DFT code, with the same PAW files. A threshold shift is the vacuum step of a blank, which is the same stack with a layer of HfO₂, less this stack's.", "check_against_measurements": "This method missed its check: for six elements, differences between mean shifts were 0.32 V off, where 0.25 was allowed and predicting no change gives 0.44. That supports a large change's direction, and not its size. The other quantities are unchecked. No measured shift was compared for Ba. No measured shift was compared for Bi.", "limits": "There is no silicon channel, gate metal or fixed charge, and the layer was put at the interface by hand. The potentials have no explicit long-range electrostatics. PET-MAD's energies favour large dipoles more than r²SCAN's do, so it probably exaggerates differences between layers. The slab's free faces can set its gap. The melt's height is fixed by an assumed volume for each oxide, which the added thickness mostly repeats.", "note": "This is one small glass. Its step scatters from glass to glass by 0.6 to 1.2 V, depending on the layer, so only the mean of many is a prediction. A state's shares are as the DFT code divides it among the atoms, and another division would give other shares.", "zero_of_the_shifts": "The blank only adds HfO₂ to HfO₂, which should shift nothing, yet its vacuum step lies 0.26 ± 0.05 V from that of the stack with no layer, for an unknown cause. So the zero of these shifts is unsure by about that much, and those from the blank were mostly more negative than the measured ones.", "threshold_shift_of_all_cells_V": {"mean": -1.156, "standard_error": 0.077, "cells": 127, "mean_from_the_stack_with_no_layer": -0.893}, "r2SCAN": {"vacuum_step_hafnia_less_silica_eV": -0.259, "slab_gap_eV": 3.79, "highest_filled_state_shares": {"O": 0.88, "Si": 0.01, "Hf": 0.02, "Bi": 0.08, "Ba": 0.01}, "lowest_empty_state_shares": {"O": 0.46, "Si": 0.04, "Hf": 0.03, "Bi": 0.41, "Ba": 0.06}, "threshold_shift_V": -1.744, "largest_force_left_eV_per_angstrom": 0.09, "dopants": {"Ba": {"effective_coordination_number": 5.27, "oxygen_bond_angstrom": 2.674, "share_of_its_oxygens_on_Si": 0.39, "share_of_its_oxygens_on_Hf": 0.61}, "Bi": {"effective_coordination_number": 3.13, "oxygen_bond_angstrom": 2.126, "share_of_its_oxygens_on_Si": 0.55, "share_of_its_oxygens_on_Hf": 0.27}}, "Si_O_Si_bridges": 42, "oxygens_on_one_Si": 12, "O_O_bonds": 0}, "structure_from_the_learned_potentials": {"cell_angstrom": [10.5, 10.5, 31.0], "elements": "O O Si O Si Si Si O O O O Si O O O O O O O Si O Si O Si O Si Si O O Si O Si O O O O O Si O O Si O Si Si O O Si O O O O Si Si O O O Si O Si O O O O O O O O Si O Si Si O Hf O O Hf O Hf O O Hf O Hf O O O O O Hf Hf O O Hf O O O O Hf O O Hf O O O O O O O Hf Hf O O O O Hf O Hf O Hf Hf O O Hf Hf Hf O O Hf O O Hf O Hf O O O O Hf O Hf O O O O Bi Bi O O O Bi Ba Ba O Ba O O O O O O Bi Ba", "tags": "011100011011011010010101011011011011110001000101111110110001100010011101221111111222212112211211212112111122122121222221122211212222211122112121111111111111111111", "positions_angstrom": [[1.367, 3.552, 9.487], [1.602, 4.2, 12.081], [6.754, 5.077, 9.978], [4.694, 10.103, 17.943], [2.68, 0.043, 7.692], [1.785, 3.06, 7.99], [7.221, 2.867, 6.376], [5.386, 7.547, 13.076], [0.781, 7.681, 12.003], [1.906, 1.447, 7.924], [6.351, 9.649, 11.786], [5.75, 6.07, 12.515], [5.672, 4.278, 9.079], [5.145, 2.713, 14.761], [4.284, 9.994, 13.227], [3.459, 10.0, 9.038], [10.483, 3.658, 14.244], [0.466, 3.497, 7.065], [2.461, 7.602, 9.017], [2.87, 2.726, 18.358], [6.526, 1.433, 5.974], [3.302, 9.518, 14.475], [8.234, 2.994, 7.728], [7.756, 9.795, 10.967], [9.153, 5.465, 6.998], [1.102, 7.576, 13.62], [9.14, 2.679, 14.434], [6.089, 9.77, 7.208], [8.434, 0.707, 11.405], [4.995, 8.889, 12.283], [8.081, 5.749, 9.316], [10.495, 8.884, 11.278], [6.569, 8.48, 16.8], [5.876, 3.805, 6.588], [0.145, 2.216, 11.398], [0.275, 10.199, 12.157], [5.898, 6.14, 10.878], [1.594, 2.945, 11.0], [10.291, 7.312, 8.311], [7.688, 7.738, 7.786], [4.943, 3.433, 7.899], [2.322, 0.171, 14.9], [8.811, 6.591, 8.119], [9.366, 3.856, 6.845], [3.839, 0.305, 6.544], [3.91, 8.483, 11.16], [5.399, 0.698, 6.94], [6.312, 0.46, 16.04], [9.615, 5.061, 12.239], [0.079, 8.35, 14.528], [4.734, 4.907, 12.953], [0.463, 4.715, 13.076], [8.101, 4.561, 12.451], [5.242, 8.067, 8.998], [7.358, 4.027, 11.09], [2.916, 2.116, 11.178], [3.756, 8.474, 9.57], [8.5, 3.417, 5.456], [6.584, 8.789, 8.376], [9.564, 1.279, 13.719], [1.066, 5.96, 13.926], [1.533, 9.385, 7.395], [3.312, 3.668, 7.689], [7.314, 9.8, 9.424], [7.996, 3.288, 13.436], [0.505, 9.265, 9.788], [5.182, 1.82, 8.131], [9.877, 1.029, 12.143], [7.264, 5.797, 13.048], [5.497, 9.691, 16.635], [1.046, 8.33, 8.574], [8.861, 8.629, 11.255], [8.38, 9.62, 24.01], [4.882, 0.555, 25.537], [4.343, 9.046, 15.631], [1.557, 10.456, 19.914], [1.237, 6.046, 18.271], [4.903, 0.089, 19.948], [8.396, 9.031, 21.894], [4.935, 6.925, 21.744], [10.071, 2.788, 21.438], [10.127, 5.488, 23.728], [1.375, 4.369, 24.014], [3.13, 0.232, 23.725], [3.128, 5.479, 23.719], [10.33, 9.483, 19.885], [10.13, 0.237, 23.717], [8.417, 4.155, 21.882], [1.278, 5.478, 20.12], [6.629, 6.955, 25.11], [1.377, 0.554, 25.538], [5.806, 5.265, 15.753], [5.116, 5.588, 20.231], [1.375, 2.996, 25.488], [8.462, 1.684, 21.07], [4.678, 4.122, 21.765], [4.874, 2.997, 25.492], [8.386, 5.144, 20.011], [3.127, 2.953, 23.532], [5.269, 6.326, 18.36], [6.59, 2.564, 21.223], [8.376, 5.808, 25.544], [4.089, 3.016, 17.326], [1.422, 4.089, 21.88], [8.04, 5.258, 18.046], [1.457, 9.428, 21.878], [10.128, 8.211, 23.531], [6.628, 8.209, 23.527], [6.555, 8.235, 21.449], [10.129, 6.958, 25.116], [4.879, 5.806, 25.533], [1.364, 6.918, 21.62], [10.13, 2.961, 23.53], [4.86, 9.445, 21.872], [3.129, 6.952, 25.107], [3.129, 8.205, 23.523], [10.13, 1.704, 25.112], [6.63, 0.236, 23.72], [6.63, 1.702, 25.115], [3.1, 2.767, 21.375], [4.763, 1.559, 21.516], [8.38, 0.554, 25.538], [1.378, 9.619, 24.009], [3.129, 1.702, 25.116], [10.238, 8.214, 21.408], [1.219, 1.607, 21.093], [8.378, 8.249, 25.483], [3.151, 7.903, 21.49], [4.878, 8.247, 25.481], [8.381, 2.996, 25.485], [4.878, 4.364, 24.013], [6.63, 5.484, 23.722], [8.379, 4.371, 24.015], [6.42, 9.28, 19.804], [8.498, 6.838, 15.936], [9.794, 6.558, 20.334], [1.381, 8.248, 25.482], [4.88, 9.618, 24.009], [2.819, 3.864, 19.595], [6.782, 6.414, 17.018], [1.381, 5.807, 25.539], [1.526, 10.174, 17.915], [6.624, 2.957, 23.534], [6.268, 1.493, 19.478], [0.737, 0.698, 16.308], [4.084, 4.46, 14.999], [3.183, 1.451, 19.425], [7.026, 6.544, 20.502], [9.45, 9.863, 16.556], [8.554, 8.726, 15.092], [8.313, 0.06, 18.772], [10.236, 4.861, 16.768], [10.15, 3.975, 19.801], [5.108, 2.082, 12.192], [8.703, 2.608, 15.94], [2.598, 8.113, 13.986], [3.154, 9.223, 19.935], [6.548, 4.07, 19.942], [1.468, 2.604, 17.592], [3.194, 6.381, 20.076], [6.158, 2.493, 16.662], [2.985, 7.77, 17.745]]}, "structure_after_r2SCAN": {"cell_angstrom": [10.5, 10.5, 31.0], "elements": "O O Si O Si Si Si O O O O Si O O O O O O O Si O Si O Si O Si Si O O Si O Si O O O O O Si O O Si O Si Si O O Si O O O O Si Si O O O Si O Si O O O O O O O O Si O Si Si O Hf O O Hf O Hf O O Hf O Hf O O O O O Hf Hf O O Hf O O O O Hf O O Hf O O O O O O O Hf Hf O O O O Hf O Hf O Hf Hf O O Hf Hf Hf O O Hf O O Hf O Hf O O O O Hf O Hf O O O O Bi Bi O O O Bi Ba Ba O Ba O O O O O O Bi Ba", "tags": "011100011011011010010101011011011011110001000101111110110001100010011101221111111222212112211211212112111122122121222221122211212222211122112121111111111111111111", "positions_angstrom": [[1.367, 3.552, 9.487], [1.587, 4.26, 12.088], [6.749, 5.076, 9.998], [4.545, 10.225, 18.056], [2.68, 0.043, 7.692], [1.785, 3.06, 7.99], [7.221, 2.867, 6.376], [5.379, 7.591, 13.074], [0.801, 7.759, 12.028], [1.906, 1.447, 7.924], [6.328, 9.698, 11.791], [5.743, 6.108, 12.538], [5.672, 4.278, 9.079], [5.078, 2.924, 14.986], [4.269, 10.006, 13.298], [3.459, 10.0, 9.038], [10.485, 3.711, 14.27], [0.466, 3.497, 7.065], [2.461, 7.602, 9.017], [2.792, 2.906, 18.518], [6.526, 1.433, 5.974], [3.308, 9.526, 14.574], [8.234, 2.994, 7.728], [7.739, 9.84, 10.98], [9.153, 5.465, 6.998], [1.079, 7.639, 13.654], [9.139, 2.74, 14.48], [6.089, 9.77, 7.208], [8.416, 0.755, 11.403], [4.977, 8.937, 12.306], [8.081, 5.749, 9.316], [10.494, 8.943, 11.296], [6.564, 8.692, 17.032], [5.876, 3.805, 6.588], [0.116, 2.286, 11.409], [0.271, 10.282, 12.135], [5.867, 6.124, 10.89], [1.58, 2.989, 11.028], [10.291, 7.312, 8.311], [7.688, 7.738, 7.786], [4.943, 3.433, 7.899], [2.341, 0.176, 15.035], [8.811, 6.591, 8.119], [9.366, 3.856, 6.845], [3.839, 0.305, 6.544], [3.906, 8.541, 11.162], [5.399, 0.698, 6.94], [6.156, 0.626, 16.182], [9.612, 5.101, 12.253], [0.018, 8.414, 14.514], [4.729, 4.976, 13.052], [0.456, 4.764, 13.102], [8.1, 4.599, 12.474], [5.242, 8.067, 8.998], [7.366, 4.044, 11.113], [2.9, 2.162, 11.236], [3.756, 8.474, 9.57], [8.5, 3.417, 5.456], [6.584, 8.789, 8.376], [9.534, 1.344, 13.727], [1.047, 6.021, 13.941], [1.533, 9.385, 7.395], [3.312, 3.668, 7.689], [7.314, 9.8, 9.424], [7.983, 3.359, 13.494], [0.505, 9.265, 9.788], [5.182, 1.82, 8.131], [9.851, 1.097, 12.153], [7.269, 5.855, 13.036], [5.414, 9.817, 16.787], [1.046, 8.33, 8.574], [8.86, 8.687, 11.272], [8.243, 9.769, 24.16], [4.745, 0.705, 25.687], [4.363, 9.066, 15.728], [1.424, 10.621, 20.074], [1.063, 6.22, 18.426], [4.785, 0.24, 20.078], [8.261, 9.183, 22.034], [4.807, 7.081, 21.872], [9.945, 2.951, 21.588], [9.991, 5.637, 23.878], [1.239, 4.518, 24.164], [2.993, 0.381, 23.875], [2.992, 5.629, 23.869], [10.216, 9.622, 20.02], [9.993, 0.386, 23.867], [8.272, 4.299, 22.017], [1.136, 5.653, 20.279], [6.493, 7.105, 25.26], [1.241, 0.703, 25.688], [5.844, 5.551, 15.801], [4.977, 5.749, 20.353], [1.239, 3.145, 25.638], [8.347, 1.836, 21.19], [4.535, 4.298, 21.905], [4.738, 3.147, 25.642], [8.257, 5.304, 20.162], [2.991, 3.103, 23.682], [5.145, 6.453, 18.45], [6.484, 2.718, 21.353], [8.24, 5.957, 25.694], [4.061, 3.218, 17.543], [1.291, 4.251, 22.024], [7.948, 5.387, 18.186], [1.33, 9.598, 22.02], [9.992, 8.36, 23.681], [6.492, 8.358, 23.677], [6.424, 8.387, 21.596], [9.993, 7.107, 25.266], [4.742, 5.956, 25.683], [1.241, 7.091, 21.767], [9.993, 3.11, 23.68], [4.729, 9.602, 22.009], [2.993, 7.102, 25.256], [2.992, 8.354, 23.673], [9.994, 1.853, 25.262], [6.494, 0.386, 23.87], [6.493, 1.851, 25.265], [2.989, 2.941, 21.537], [4.658, 1.723, 21.641], [8.244, 0.704, 25.688], [1.242, 9.768, 24.159], [2.993, 1.852, 25.266], [10.105, 8.378, 21.568], [1.089, 1.78, 21.223], [8.242, 8.399, 25.633], [3.027, 8.072, 21.634], [4.742, 8.397, 25.631], [8.244, 3.145, 25.635], [4.742, 4.514, 24.163], [6.493, 5.633, 23.872], [8.243, 4.52, 24.165], [6.287, 9.428, 19.943], [8.488, 7.029, 16.141], [9.649, 6.714, 20.527], [1.245, 8.397, 25.632], [4.744, 9.768, 24.159], [2.705, 4.04, 19.745], [6.734, 6.61, 17.2], [1.244, 5.956, 25.689], [1.408, 10.393, 18.065], [6.487, 3.107, 23.684], [6.16, 1.637, 19.574], [0.735, 0.861, 16.396], [4.107, 4.726, 15.153], [3.07, 1.62, 19.564], [6.886, 6.715, 20.599], [9.477, 10.01, 16.639], [8.551, 8.863, 15.214], [8.211, 0.127, 18.862], [10.14, 4.946, 16.894], [10.03, 4.143, 19.951], [5.026, 2.173, 12.473], [8.73, 2.668, 15.992], [2.578, 8.142, 14.069], [3.024, 9.397, 20.074], [6.413, 4.222, 20.08], [1.434, 2.8, 17.671], [3.061, 6.568, 20.2], [6.066, 2.621, 16.9], [2.834, 7.921, 17.892]]}, "run_times": ["melt and quench of 2 cells with the learned potential PET-MAD, 64 runs (162 atoms): 2,281 to 5,493 s each on 4 vCPUs (AMD EPYC, Intel Xeon).", "r²SCAN relaxation, 128 runs (162 atoms): 98 to 1,058 s each on 16 vCPUs (AMD EPYC, Intel Xeon).", "HSE06 single point, 4 runs (162 atoms): 398 to 1,083 s each on 16 vCPUs (AMD EPYC, Intel Xeon)."]}